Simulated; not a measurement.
{"formula": "La3Pt2Ge3", "space_group": "Cmcm", "property": "plasma frequency and Fermi velocity", "method": {"name": "r²SCAN", "program": "The DFT code and BoltzTraP2 26.3.1", "known_error": "In our tests on 28 metals, its plasma frequencies missed the measured ones by 13% in the median and were mostly too high, most of all in the magnets Fe and FeSn, at 1.7 and 2.6 times the measured."}, "notes": ["BoltzTraP2 interpolated the bands from 652 irreducible k-points. The sums over the Fermi surface are at 300 K, without spin–orbit coupling. The plasma frequency is Drude's, unscreened. All electrons are taken to have one mean free path λ, which isn't calculated. Correlations that make electrons heavier are left out."], "values": {"plasma_frequency_eV": 2.17, "rms_fermi_velocity_1e5_m_per_s": 3.97, "resistivity_times_mean_free_path_1e-16_ohm_m2": 43.0, "lowest_plasma_frequency_eV": 1.02, "highest_plasma_frequency_eV": 2.88, "resistivity_times_mean_free_path_along_best_axis_1e-16_ohm_m2": 26.0, "resistivity_times_mean_free_path_along_worst_axis_1e-16_ohm_m2": 160}, "structure": {"cell": {"a": 4.377, "b": 11.171, "c": 15.728}, "sites": [["La", "4c", 0, 0.0848, 0.25], ["La", "8f", 0, 0.3625, 0.0945], ["Pt", "8f", 0, 0.3505, 0.619], ["Ge", "4c", 0, 0.7949, 0.25], ["Ge", "8f", 0, 0.0885, 0.0482]], "relaxed_in": "r²SCAN", "starting_structure": "a calculated one from the Alexandria database"}, "ground_state": {"method": "r²SCAN", "program": "dft", "energy_above_hull_meV_per_atom": 0, "magnetic_order": "none"}, "notes_on_the_results": {"notes": ["The plasma frequency is 2.88 eV along a, 2.18 along b and 1.02 along c, with a root mean square of 2.17. On their own k-mesh, these sums have 0.27 states per eV and atom at the Fermi level.", "The resistivity times λ is 26.0 × 10⁻¹⁶ Ω m² along a, 39.9 along b and 160 along c, with a harmonic mean of 43.0."]}, "run_times": {"this_property": ["r²SCAN single point with band energies, 7 runs (16 atoms, 120 k-points): from 19 s (bands at 54 k-points) to 81 s (bands at 320 k-points) on 16 vCPUs (AMD EPYC), summing to 6.5 min.", "BoltzTraP2, band interpolation and Boltzmann transport, 4 runs (16 atoms): from 3 s (7 bands, 54 irreducible k-points) to 7 s (8 bands, 652 irreducible k-points) on 4 vCPUs (Intel Xeon), summing to 17 s.", "Together these used 1.8 vCPU-hours."]}}